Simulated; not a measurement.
{"formula": "BaPt4Si12", "space_group": "Im-3", "property": "relaxed structure and formation energy", "method": {"name": "r²SCAN", "program": "dft", "known_error": "On alloys and other crystals with few anions or none in our tests, it missed measured formation enthalpies by 0.05 eV per atom and volumes by 1.5% on average. Its competing phases and elements may have used any of our builds. Put on one zero, their energies agreed within 0.13 meV per atom in nine of ten, but about one magnetic run in fifty ended in another state."}, "notes": ["A learned potential took the relaxation's first steps, and DFT finished it. No distortion of lower symmetry was looked for, except any that an order of spins or orbitals brings, so the crystal may be unstable against one.", "The values with spin–orbit coupling rest on a further run, with no atom moved. All the others leave it out.", "The hull is built from a list of measured and predicted phases of these elements, in the same method. Most of those were relaxed by a learned potential and then loosely by DFT, which in a few left the potential's cell as it was.", "In our tests the cohesive energies of 22 transition metals missed by 0.4 eV per atom on average, and a compound carries its elements' errors in proportion.", "The states at the Fermi level are averaged over about 0.1 eV.", "The formation energy is relative to bcc Ba, fcc Pt and diamond Si.", "Our list of phases has no other structure of this formula, so none was compared."], "structure": {"cell": {"a": 8.432}, "sites": [["Ba", "2a", 0, 0, 0], ["Pt", "8c", 0.25, 0.25, 0.25], ["Si", "24g", 0, 0.149, 0.3597]], "relaxed_in": "r²SCAN", "before_relaxation": {"source": "a guess, made by putting other elements into another crystal's structure, and relaxing or resizing it with learned potentials", "space_group": "Im-3", "cell": {"a": 8.444}, "sites": [["Ba", "2a", 0, 0, 0], ["Pt", "8c", 0.25, 0.25, 0.25], ["Si", "24g", 0, 0.1489, 0.3607]]}}, "values": {"formation_energy_eV_per_atom": -0.386, "energy_above_hull_meV_per_atom": 81, "cohesive_energy_eV_per_atom": 5.14, "band_gap_eV": 0.0, "states_at_fermi_level_per_eV_per_atom": 0.55, "unenhanced_sommerfeld_coefficient_mJ_per_K2_per_mol_of_atoms": 1.3, "density_g_per_cm3": 6.95, "volume_Å3_per_atom": 17.63, "magnetic_order": "none", "formation_energy_with_spin_orbit_eV_per_atom": -0.387, "band_gap_with_spin_orbit_eV": 0.0, "states_at_fermi_level_with_spin_orbit_per_eV_per_atom": 0.48, "dimensions_of_bonding": 3, "is_polar": false, "nearest_neighbours_Å": {"Si–Si": 2.37, "Pt–Si": 2.45, "Ba–Si": 3.28}, "neighbours": {"Ba": "12 Si at 3.28 Å", "Pt": "6 Si at 2.45 Å [octahedron, angles 81 to 99°]", "Si": "2 Si at 2.37 and 2.51 Å, 2 Pt at 2.45 Å and 1 Ba at 3.28 Å [4 more Si at 3.19 Å]"}, "shortest_distances_of_other_pairs_Å": {"Ba–Pt": 3.65}, "lowest_mixture_of_other_formulas": [{"formula": "Si", "share_of_atoms": 0.471}, {"formula": "BaPt2Si2", "space_group": "C2/c", "share_of_atoms": 0.294, "formation_energy_eV_per_atom": -1.036, "structure_is_by_analogy": true}, {"formula": "PtSi", "space_group": "Pnma", "share_of_atoms": 0.235, "formation_energy_eV_per_atom": -0.69, "structure_is_from": "the Materials Project"}], "energy_above_that_mixture_meV_per_atom": 81}, "notes_on_the_results": {"notes": ["The relaxed crystal is itself among the listed phases, one built by analogy with a form of BaPt₄Ge₁₂.", "No lower state came from starting with parallel or opposed spins."]}, "run_times": {"relaxation_and_ground_state": ["The learned potential PET-MAD, first guess at the structure, which DFT may not use (17 atoms): 12 s on 4 vCPUs (AMD EPYC).", "r²SCAN single point, 6 runs (17 atoms): from 8 s (5×5×5 k-mesh, light settings) to 17 s (7×7×7 k-mesh) on 4 vCPUs (AMD EPYC), summing to 75 s.", "r²SCAN single point, 6 runs (spin-polarised, light settings): from 9 s to 17 s (both of those: 17 atoms, 5×5×5 k-mesh) on 16 vCPUs (AMD EPYC), summing to 71 s.", "r²SCAN relaxation (17 atoms, 5×5×5 k-mesh, 5 steps): 10 s on 16 vCPUs (AMD EPYC).", "r²SCAN single point with band energies (17 atoms, 6×6×6 k-mesh, bands at 59 k-points): 12 s on 16 vCPUs (AMD EPYC).", "r²SCAN single point with density of states (17 atoms, 4×4×4 k-mesh, 8×8×8 k-mesh for the density of states): 8 s on 16 vCPUs (AMD EPYC).", "r²SCAN+SOC single point with density of states (17 atoms, 4×4×4 k-mesh, 8×8×8 k-mesh for the density of states): 17 s on 16 vCPUs (AMD EPYC).", "Together these used 37 vCPU-minutes."]}}